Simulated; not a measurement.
{"formula": "MnNi5Sb", "space_group": "P4/mmm", "property": "Mössbauer parameters", "of": {"nucleus": "121Sb"}, "method": {"name": "r²SCAN", "program": "dft", "known_error": "In our tests its isomer shifts missed 16 measured ones by 0.5 mm/s on average, and its quadrupole couplings missed 83 measured ones of various elements, three of them Sb's, by 10% in the median."}, "notes": ["The parameters are for atoms at rest. Velocities are for the γ ray of 37.13 keV. The coupling is eQVzz, for the ground level's tabulated quadrupole moment Q of −543 mb (Stone, IAEA, INDC(NDS)-0833, 2021).", "The hyperfine field rests on the calculated magnetic order, leaves out its orbital and dipolar parts, and isn't given as a value. At Sb in Pd₂MnSb it was 15% too large (Phys. Rev. C 13, OSTI 7362589).", "The isomer shift is against InSb, from the density at the nucleus by a straight line that is fitted to the measured shifts of 16 sites. In our tests that line put InSb itself at +0.47 mm/s, and not at zero. How well it ranks similar crystals hasn't been tested.", "Spin–orbit coupling is left out, which can move the gradients at and beside Sb. In our tests it moved some heavy elements' by next to nothing, and Bi's in Bi₂Se₃ by over half.", "The gradients are those of the magnetic state, whose order, uneven filling of the orbitals or slight distortion can give a site a gradient or an asymmetry that the structure's symmetry forbids.", "The remaining notes are on the crystal's structure and ground state.", "r²SCAN can give a metal moments that are too large, or that the real one lacks, and can choose the wrong order."], "structure": {"cell": {"a": 3.565, "c": 7.191}, "sites": [["Mn", "1a", 0, 0, 0], ["Ni", "1c", 0.5, 0.5, 0], ["Ni", "4i", 0, 0.5, 0.2443], ["Sb", "1d", 0.5, 0.5, 0.5]], "relaxed_in": "r²SCAN", "starting_structure": "a calculated one from the Alexandria database"}, "values": {"sites": {"Sb": {"isomer_shift_mm_per_s": 1.49, "quadrupole_coupling_mm_per_s": 3.97, "Vzz_1e21_V_per_m2": -9.07, "asymmetry": 0, "Vzz_axis": "along c", "contact_hyperfine_field_T": null}}}, "ground_state": {"method": "r²SCAN", "program": "dft", "energy_above_hull_meV_per_atom": 98, "magnetic_order": "ferromagnetic"}, "notes_on_the_results": {"notes": ["At Sb the calculation gives a contact hyperfine field of +18.4 T, counted as positive along the crystal's net spin moment.", "By Löwdin's projections, Sb's valence shell holds 1.68 s and 3.65 p electrons, of which the p orbital along the axis of Vzz holds 1.26 electrons, and the two across it 1.19 each on average. These counts move charge from anions to cations, so they compare only between sites with like neighbours, and to about 0.03 electron. In our tests an imbalance of under 0.2 electron followed the gradient poorly. In a few test crystals an s electron was worth about −19 mm/s of shift, and a p electron +1."]}, "run_times": {"this_property": ["r²SCAN single point with electric field gradients, 2 runs (7 atoms, spin-polarised): 47 s (1,944 k-points) and 66 s (4,096 k-points) on 16 vCPUs (AMD EPYC).", "r²SCAN single point (7 atoms, 968 k-points, spin-polarised): 78 s on 4 vCPUs (AMD EPYC).", "Together these used 35 vCPU-minutes."]}}